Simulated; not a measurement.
{"formula": "BiAl2BO6", "space_group": "C2/c", "property": "orbital make-up of the electronic states", "method": {"name": "r²SCAN, with Löwdin's projections of the states", "program": "our DFT code", "known_error": "In our tests on 61 crystals, our DFT code and VASP agreed within 0.05 eV on a centre and 1 point on a share nine times in ten, but another choice of orbitals often changes a share by 10 to 60% of itself, and typically moves a centre by 0.1 eV, or by 0.3 for an early metal's d and 0.7 for a metal's p."}, "notes": ["Our DFT code projects the states on free atoms' orbitals, made orthogonal by Löwdin's method, and our own script averages over energy, so counts and shares are approximate.", "A shell's centre is the mean energy of the middle 80% of its filled states, over all its element's atoms, and its marks are the means around their 10% and 90% points. Its count includes its share of the bonds, so a formally empty shell has one too.", "What a shell has below the lowest energy that is counted, as in the 2s bands of N, O and F, is left out, so its count can be short.", "Energies are from the valence-band top, and states are counted down to −12 eV, or −17 for Bi 6s. A shell may have gaps between its marks, so its centre is a mean and needn't be a level. Weight in a distant band can pull a mark far out, and the centre too.", "The shares of the highest filled and the lowest empty state are means over any states that are degenerate with them. Those within 0.3 eV can differ, since a flatter band nearby can outweigh that state.", "The rest of the states lies in shells that aren't named, such as most elements' outer s, or in no orbital, as between the atoms.", "These states are calculated without spin–orbit coupling, which would split Bi 6p.", "The remaining notes are on the crystal's structure and ground state.", "With spin–orbit coupling a gap in r²SCAN is usually too narrow, so it needn't be nearer the real one than the gap without."], "values": {"filled_shells": {"Bi 6s": {"electrons_per_atom": 1.9, "centre_eV": -7.71, "lower_mark_eV": -9.5, "upper_mark_eV": -0.4}, "Bi 6p": {"electrons_per_atom": 1.2, "centre_eV": -3.49, "lower_mark_eV": -5.5, "upper_mark_eV": -1.7}, "Al 3p": {"electrons_per_atom": 0.7, "centre_eV": -3.87, "lower_mark_eV": -6.9, "upper_mark_eV": -1.7}, "B 2p": {"electrons_per_atom": 1.0, "centre_eV": -5.47, "lower_mark_eV": -6.5, "upper_mark_eV": -3.4}, "O 2p": {"electrons_per_atom": 5.1, "centre_eV": -2.77, "lower_mark_eV": -6.3, "upper_mark_eV": -0.7}}, "shares_within_0.3_eV_of_the_valence_band_top_percent": {"O 2p": 80, "Bi 6s": 17, "Bi 6p": 1, "the rest": 2}, "shares_within_0.3_eV_of_the_conduction_band_bottom_percent": {"Bi 6p": 65, "O 2p": 16, "Al 3p": 3, "B 2p": 2, "the rest": 13}, "shares_of_the_highest_filled_state_percent": {"O 2p": 79, "Bi 6s": 19, "the rest": 1}, "shares_of_the_lowest_empty_state_percent": {"Bi 6p": 64, "O 2p": 16, "B 2p": 2, "Al 3p": 2, "the rest": 15}}, "structure": {"cell": {"a": 10.354, "b": 8.589, "c": 5.941, "beta": 119.38}, "sites": [["Bi", "4e", 0, 0.1912, 0.25], ["Al", "8f", 0.2045, 0.432, 0.147], ["B", "4e", 0, 0.8141, 0.25], ["O", "8f", 0.0886, 0.2771, 0.9822], ["O", "8f", 0.1019, 0.0899, 0.7], ["O", "8f", 0.1706, 0.4212, 0.4162]], "relaxed_in": "r²SCAN", "starting_structure": "a calculated one from the Alexandria database"}, "ground_state": {"method": "r²SCAN", "program": "our DFT code", "energy_above_hull_meV_per_atom": 96, "magnetic_order": "none"}, "notes_on_the_results": {"notes": ["The remaining notes are on the crystal's structure and ground state.", "Without spin–orbit coupling, a wide gap in r²SCAN of an oxide of Bi is typically within about 10% of the measured edge of absorption."]}, "run_times": {"this_property": ["Our DFT code, r²SCAN single point with density of states (20 atoms, 80 k-points, 891-point k-mesh for the density of states): 26 s on 16 vCPUs (AMD EPYC)."]}}